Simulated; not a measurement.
{"formula": "Rb2PuSe3", "space_group": "C2/m", "property": "a calculation that gave no result", "of": {"calculation": "the phonons' Boltzmann equation", "settings": {"functional": "r2SCAN", "temperature": 300, "grain": 100}}, "method": {"name": "the phonons' Boltzmann equation, for the crystal as relaxed in r²SCAN+rVV10", "program": "dft"}, "notes": ["The remaining notes are on the crystal's structure and ground state.", "A partly filled 5f shell has several states in r²SCAN, and a calculation can end in one that is up to 0.1 eV per atom above the lowest, with another gap and another ranking of the magnetic orders.", "r²SCAN puts the filled 5f levels of plutonium too high and the empty ones too low, so the real gap may be much wider than r²SCAN's.", "The ground state's two gaps alone don't show whether spin–orbit coupling has inverted the bands.", "With spin–orbit coupling a gap in r²SCAN+rVV10 is usually too narrow, unless the bands are inverted, so it needn't be nearer the real one than the gap without.", "r²SCAN+rVV10 can choose the wrong magnetic order, or give one to a crystal that really has none."], "caution": "The crystal's structure or ground state is in some doubt; see the notes after the results.", "structure": {"cell": {"a": 7.612, "b": 13.293, "c": 8.248, "beta": 108.5}, "sites": [["Rb", "2a", 0, 0, 0], ["Rb", "2d", 0, 0.5, 0.5], ["Rb", "4g", 0, 0.3498, 0], ["Pu", "4h", 0, 0.168, 0.5], ["Se", "4i", 0.1873, 0, 0.6964], ["Se", "8j", 0.2404, 0.191, 0.2964]], "relaxed_in": "r²SCAN+rVV10", "starting_structure": "a calculated one from the Alexandria database"}, "ground_state": {"method": "r²SCAN+rVV10", "program": "dft", "energy_above_hull_meV_per_atom": 6, "magnetic_order": "ferromagnetic", "kind_of_order_is_decided_in_this_method": false}, "notes_on_the_results": {"notes": ["The conductivity isn't settled, since in 1 of the first 2 pairs of displaced supercells the electrons settled with other magnetic moments than the crystal's at rest.", "The remaining notes are on the crystal's structure and ground state.", "The ground state's moments on plutonium are the spins alone, without the orbital moments that spin–orbit coupling brings. The real moments on plutonium, and their order, may be quite different, or they may vanish.", "The magnetic order is undecided, since the states that were compared may fill their orbitals differently."]}, "run_times": {"this_calculation": ["Drawing of randomly displaced supercells: 2 s on 4 vCPUs (AMD EPYC).", "r²SCAN+rVV10 single point, with its SCF unconverged, 3 runs (spin-polarised): from 16 min (36 atoms, 2×2×2 k-mesh) to 65 min (60 atoms, 4 k-points) on 16 vCPUs (Intel Xeon), summing to 1.8 h.", "r²SCAN+rVV10 single point, 2 runs (60 atoms, 4 k-points, spin-polarised): 50 to 58 min each on 32 vCPUs (Intel Xeon).", "r²SCAN+rVV10 single point, 2 runs (36 atoms, 2×2×2 k-mesh, spin-polarised): 37 to 42 min each on 16 vCPUs (Intel Xeon).", "Together these used 107 vCPU-hours."]}}